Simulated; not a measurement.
{"formula": "Ba2SrCaSb2O", "space_group": "Immm", "property": "electric field gradients and quadrupole couplings", "method": {"name": "r²SCAN+rVV10", "program": "dft", "known_error": "In our tests on 74 crystals, 83 quadrupole couplings of various elements lay typically 10% from the measured ones, and within 25% four times in five, though small ones can be far off."}, "notes": ["The gradients are for atoms at rest. Vzz is the tensor's principal value of largest size. A coupling is the size of eQVzz/h, for the isotope's tabulated quadrupole moment Q (Stone, IAEA, INDC(NDS)-0833, 2021).", "Spin–orbit coupling is left out, which can move the gradients at and beside Sb. In our tests it moved some heavy elements' by next to nothing, and Bi's in Bi₂Se₃ by over half.", "The remaining notes are on the crystal's structure and ground state.", "Without spin–orbit coupling, a narrow gap in r²SCAN+rVV10 of a compound of Sb, Te, Hg or Tl can be too wide as well as too narrow.", "With spin–orbit coupling a gap in r²SCAN+rVV10 is usually too narrow, so it needn't be nearer the real one than the gap without."], "values": {"sites": {"Ba": {"Vzz_1e21_V_per_m2": -0.55, "asymmetry": 0.07, "isotope": "137Ba", "quadrupole_coupling_size_MHz": 3.14, "highest_NQR_line_MHz": 1.57}, "Sr": {"Vzz_1e21_V_per_m2": -9.01, "asymmetry": 0.02, "isotope": "87Sr", "quadrupole_coupling_size_MHz": 66.4, "highest_NQR_line_MHz": 11.1}, "Ca": {"Vzz_1e21_V_per_m2": -3.75, "asymmetry": 0.07, "isotope": "43Ca", "quadrupole_coupling_size_MHz": 3.7, "highest_NQR_line_MHz": 0.793}, "Sb": {"Vzz_1e21_V_per_m2": -4.16, "asymmetry": 0.55, "Vzz_axis": "along a", "isotope": "121Sb", "quadrupole_coupling_size_MHz": 54.6, "highest_NQR_line_MHz": 15.6}, "O": {"Vzz_1e21_V_per_m2": -2.5, "asymmetry": 0.23, "isotope": "17O", "quadrupole_coupling_size_MHz": 1.55, "highest_NQR_line_MHz": 0.459}}}, "structure": {"cell": {"a": 4.924, "b": 5.021, "c": 17.775}, "sites": [["Ba", "4i", 0, 0, 0.3338], ["Sr", "2b", 0, 0.5, 0.5], ["Ca", "2d", 0.5, 0, 0.5], ["Sb", "4i", 0, 0, 0.1302], ["O", "2c", 0.5, 0.5, 0]], "relaxed_in": "r²SCAN+rVV10", "starting_structure": "a calculated one from the Open Quantum Materials Database"}, "ground_state": {"method": "r²SCAN+rVV10", "program": "dft", "energy_above_hull_meV_per_atom": 9, "magnetic_order": "none"}, "notes_on_the_results": {"notes": ["By Löwdin's projections, Sb's p orbital along the axis of Vzz holds 1.36 electrons, and the two across it 1.35 each on average. These counts move charge from anions to cations, so they compare only between sites with like neighbours, and to about 0.03 electron. In our tests an imbalance of under 0.2 electron followed the gradient poorly."]}, "run_times": {"this_property": ["r²SCAN+rVV10 single point with electric field gradients (7 atoms, 240 k-points): 20 s on 4 vCPUs (AMD EPYC).", "r²SCAN+rVV10 single point (7 atoms, 240 k-points): 29 s on 4 vCPUs (AMD EPYC).", "Together these used 3.3 vCPU-minutes."]}}